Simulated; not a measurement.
{"formula": "Rb2NpCl4F2", "space_group": "C2/m", "property": "relaxed structure and formation energy", "method": {"name": "r²SCAN+rVV10", "program": "dft", "known_error": "On compounds of Pa to Cm in our tests, with or without rVV10, it missed over 50 measured formation enthalpies by 0.07 to 0.08 eV per atom and 147 volumes by 2.2% on average."}, "notes": ["A learned potential took the relaxation's first steps, and DFT finished it. No distortion of lower symmetry was looked for, except any that an order of spins or orbitals brings, so the crystal may be unstable against one.", "The hull is built from a list of measured and predicted phases of these elements, in the same method. Most of those were relaxed by a learned potential and then loosely by DFT, which in a few left the potential's cell as it was.", "In our tests the cohesive energies of Th to Cm missed by up to 1 eV per atom.", "The formation energy is relative to bcc Rb, α-Np, Cl₂ molecules and F₂ molecules.", "Our list of phases has no other structure of this formula, so none was compared.", "A partly filled 5f shell has several states in r²SCAN, and a calculation can end in one that is up to 0.1 eV per atom above the lowest, with another gap and another ranking of the magnetic orders.", "The moments on neptunium are the spins alone, without the orbital moment, which opposes the spin and is usually as large or larger. The real moments on neptunium, and their order, may be quite different, or they may vanish.", "Neptunium has no stable isotope, so this crystal is radioactive.", "r²SCAN+rVV10 can choose the wrong magnetic order, or give one to a crystal that really has none."], "caution": "Some of these results are doubtful; see the notes after them.", "values": {"formation_energy_eV_per_atom": -2.778, "energy_above_hull_meV_per_atom": 16, "cohesive_energy_eV_per_atom": 4.29, "band_gap_eV": 1.82, "gap_is_direct": false, "least_direct_gap_eV": 1.85, "density_g_per_cm3": 4.15, "volume_Å3_per_atom": 26.15, "magnetic_order": "ferromagnetic", "kind_of_order_is_decided_in_this_method": false, "net_moment_μB_per_formula_unit": 3.0, "dimensions_of_bonding": 3, "is_polar": false, "nearest_neighbours_Å": {"Np–F": 2.09, "Np–Cl": 2.65, "Rb–F": 2.82}, "neighbours": {"Rb": "1 F at 2.82 Å and 8 Cl at 3.37 to 3.54 Å", "Np": "2 F at 2.09 Å (180° apart) and 4 Cl at 2.65 Å [NpF₂Cl₄ octahedron, angles 87 to 93°]", "Cl": "1 Np at 2.65 Å and 4 Rb at 3.37 to 3.54 Å", "F": "1 Np at 2.09 Å and 1 Rb at 2.82 Å"}, "lowest_mixture_of_other_formulas": [{"formula": "Rb2NpCl6", "space_group": "P6_3mc", "share_of_atoms": 0.538, "formation_energy_eV_per_atom": -2.336, "structure_is_by_analogy": true}, {"formula": "RbNp3F13", "space_group": "Pmc2_1", "share_of_atoms": 0.291, "formation_energy_eV_per_atom": -3.943, "structure_is_by_analogy": true}, {"formula": "RbCl", "space_group": "Pm-3m", "share_of_atoms": 0.171, "formation_energy_eV_per_atom": -2.282, "structure_is_from": "the Materials Project"}], "energy_above_that_mixture_meV_per_atom": 16}, "structure": {"cell": {"a": 11.446, "b": 7.467, "c": 5.593, "beta": 100.07}, "sites": [["Rb", "4i", 0.3355, 0, 0.682], ["Np", "2a", 0, 0, 0], ["Cl", "8j", 0.105, 0.2575, 0.7909], ["F", "4i", 0.144, 0, 0.2877]], "relaxed_in": "r²SCAN+rVV10", "before_relaxation": {"source": "a calculated one from the Alexandria database", "space_group": "C2/m", "cell": {"a": 11.849, "b": 7.684, "c": 5.746, "beta": 99.66}, "sites": [["Rb", "4i", 0.3328, 0, 0.6809], ["Np", "2a", 0, 0, 0], ["Cl", "8j", 0.1025, 0.2524, 0.7966], ["F", "4i", 0.1382, 0, 0.2779]]}}, "notes_on_the_results": {"notes": ["The RbCl in the mixture lies 5 meV per atom below its usual form, which is in space group Fm-3m (COD 9009736).", "The magnetic order is undecided, since the lowest states are too close to rank with confidence.", "The magnetic order is in doubt, since the runs that ranked the orders may have filled the orbitals differently.", "The band gap is indirect, from the zone-boundary point k = (0, 0, 0.5) to the zone-boundary point k = (0.5, 0.5, 0). Both edges of the gap belong to the majority spin. The least direct gap within one spin lies at the zone-boundary point k = (0.5, 0.5, −0.5). r²SCAN puts the filled 5f levels of neptunium too high and the empty ones too low, so the real gap may be much wider than r²SCAN's, as it was by 1.5 to 2 eV in our tests of three dioxides. Here k is in the reciprocal axes of the conventional cell.", "Its bands and formation energy have no values with spin–orbit coupling, since the further runs for that didn't find the crystal's gap again, even without the coupling. In r²SCAN+rVV10 their gaps are 1.66 eV with it and 1.53 eV without it, on their own k-mesh."]}, "run_times": {"relaxation_and_ground_state": ["The learned potential PET-OMat, first guess at the structure, which DFT may not use (9 atoms): 15 s on 4 vCPUs (Intel Xeon).", "r²SCAN+rVV10 single point, 11 runs: from 35 s (9 atoms, 30 k-points, light settings) to 94 s (18 atoms, 16 k-points, spin-polarised, light settings) on 4 vCPUs (Intel Xeon), summing to 12 min.", "r²SCAN+rVV10 single point, 10 runs (spin-polarised): from 29 s (18 atoms, 16 k-points, light settings) to 6.9 min (36 atoms, 48 k-points) on 16 vCPUs (Intel Xeon), summing to 22 min.", "r²SCAN+rVV10 relaxation, 4 runs (spin-polarised): from 50 s (9 atoms, 36 k-points, 6 steps) to 4.9 min (18 atoms, 96 k-points, 5 steps) on 16 vCPUs (Intel Xeon), summing to 11 min.", "r²SCAN+rVV10 relaxation (36 atoms, 12 k-points, spin-polarised, 4 steps): 3.5 min on 32 vCPUs (Intel Xeon).", "r²SCAN+rVV10 single point with band energies, 2 runs (9 atoms, 192 k-points, spin-polarised): 73 s (bands at 50 k-points) and 1.7 min (bands at 85 k-points) on 16 vCPUs (Intel Xeon).", "r²SCAN+rVV10 single point with band energies (9 atoms, 30 k-points, bands at 16 k-points, spin-polarised): 72 s on 4 vCPUs (Intel Xeon).", "r²SCAN+rVV10+SOC single point with band energies, 2 runs (9 atoms, 30 k-points): 77 s (bands at 16 k-points) and 3.0 min (with a search for the band edges over many further k-points) on 16 vCPUs (Intel Xeon).", "Together these used 14 vCPU-hours."]}}